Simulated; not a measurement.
{"formula": "C21H28Cl6O3", "space_group": "P1", "property": "band gap", "method": {"name": "HSE06, without phonons or spin–orbit coupling, but for the values that name the coupling", "program": "dft", "known_error": ""}, "notes": ["Coordinates of k are in the reciprocal axes of the conventional cell."], "structure": {"cell": {"a": 6.197, "b": 9.194, "c": 11, "alpha": 104.93, "beta": 94.43, "gamma": 107.86}, "sites": [["C", "1a", 0, 0, 0], ["C", "1a", 0.0016, 0.9628, 0.2088], ["C", "1a", 0.0363, 0.1347, 0.6973], ["C", "1a", 0.0351, 0.5388, 0.8381], ["C", "1a", 0.0608, 0.6385, 0.3743], ["C", "1a", 0.1145, 0.0865, 0.8103], ["C", "1a", 0.1242, 0.2873, 0.5456], ["C", "1a", 0.171, 0.2873, 0.1477], ["C", "1a", 0.1942, 0.2416, 0.6482], ["C", "1a", 0.2145, 0.1313, 0.0875], ["C", "1a", 0.2477, 0.0526, 0.1919], ["C", "1a", 0.3383, 0.2079, 0.8943], ["C", "1a", 0.4081, 0.1593, 0.01], ["C", "1a", 0.4976, 0.4731, 0.558], ["C", "1a", 0.6232, 0.9568, 0.6846], ["C", "1a", 0.7151, 0.9078, 0.7948], ["C", "1a", 0.7352, 0.1222, 0.5371], ["C", "1a", 0.8046, 0.0738, 0.6398], ["C", "1a", 0.8379, 0.956, 0.0929], ["C", "1a", 0.8911, 0.2277, 0.4889], ["C", "1a", 0.916, 0.0441, 0.8856], ["H", "1a", 0.0237, 0.4151, 0.797], ["H", "1a", 0.0454, 0.2731, 0.2119], ["H", "1a", 0.0622, 0.5471, 0.4201], ["H", "1a", 0.0543, 0.896, 0.9615], ["H", "1a", 0.1086, 0.335, 0.0766], ["H", "1a", 0.1497, 0.9742, 0.773], ["H", "1a", 0.3311, 0.3788, 0.2031], ["H", "1a", 0.321, 0.3264, 0.9253], ["H", "1a", 0.3141, 0.2355, 0.3481], ["H", "1a", 0.3379, 0.9683, 0.1592], ["H", "1a", 0.3739, 0.2898, 0.6914], ["H", "1a", 0.4455, 0.0478, 0.9767], ["H", "1a", 0.4775, 0.2205, 0.8385], ["H", "1a", 0.4977, 0.5449, 0.6541], ["H", "1a", 0.4915, 0.0097, 0.7118], ["H", "1a", 0.5668, 0.2501, 0.0686], ["H", "1a", 0.5338, 0.8508, 0.6032], ["H", "1a", 0.5802, 0.5505, 0.5027], ["H", "1a", 0.5898, 0.3904, 0.5639], ["H", "1a", 0.5552, 0.0755, 0.4927], ["H", "1a", 0.5758, 0.8643, 0.8456], ["H", "1a", 0.6671, 0.2291, 0.3562], ["H", "1a", 0.7058, 0.8385, 0.0524], ["H", "1a", 0.7503, 0.0434, 0.1194], ["H", "1a", 0.7762, 0.8078, 0.7577], ["H", "1a", 0.8618, 0.149, 0.9188], ["H", "1a", 0.9642, 0.0245, 0.2992], ["H", "1a", 0.9878, 0.8432, 0.2127], ["O", "1a", 0.2672, 0.3895, 0.4913], ["O", "1a", 0.3886, 0.1605, 0.3094], ["O", "1a", 0.8345, 0.279, 0.3905], ["Cl", "1a", 0.0104, 0.7996, 0.4835], ["Cl", "1a", 0.0838, 0.6352, 0.7174], ["Cl", "1a", 0.2669, 0.6302, 0.9681], ["Cl", "1a", 0.3327, 0.7069, 0.3276], ["Cl", "1a", 0.774, 0.5416, 0.8913], ["Cl", "1a", 0.836, 0.5478, 0.2406]], "relaxed_in": "r²SCAN+rVV10", "starting_structure": "a measured one from the Crystallography Open Database"}, "values": {"band_gap_eV": 3.94, "gap_type": "indirect, but nearly direct", "valence_top_at": "Γ", "conduction_bottom_at": "zone-boundary point k = (0, 0, 0.5)", "least_direct_gap_eV": 3.95, "least_direct_gap_at": "zone-boundary point k = (0, 0, 0.5)", "band_gap_with_spin_orbit_eV": 3.94}, "ground_state": {"method": "r²SCAN+rVV10", "program": "dft", "energy_above_hull_meV_per_atom": 166, "band_gap_eV": 2.9, "magnetic_order": "none"}, "notes_on_the_results": {"notes": ["At their nearest, the two edges' k-points lie 0.30 Å⁻¹ apart.", "Spin–orbit coupling doesn't change the gap in r²SCAN on this structure, and so is taken not to change HSE06's."]}, "run_times": {"this_property": ["HSE06 single point with band energies (58 atoms, 24 k-points, bands at 4 k-points): 72 s on 32 vCPUs (Intel Xeon).", "r²SCAN single point, 2 runs (58 atoms): 18 s (24 k-points) and 24 s (72 k-points) on 16 vCPUs.", "r²SCAN single point with band energies, 2 runs (58 atoms, 24 k-points): 16 s (bands at 29 k-points) and 24 s (bands at 85 k-points) on 16 vCPUs (AMD EPYC).", "r²SCAN+SOC single point with band energies (58 atoms, 24 k-points, with a search for the band edges over many further k-points): 86 s on 16 vCPUs (AMD EPYC).", "Together these used 83 vCPU-minutes.", "Of these, the runs added for a study of the band edges with spin–orbit coupling (methods run: r²SCAN, r²SCAN+SOC) used 45 vCPU-minutes.", "A calculation may also rest on runs that weren't added for it."]}}